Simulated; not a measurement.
{"formula": "PbBrF", "space_group": "P4/nmm", "property": "relaxed structure and ground state", "method": {"name": "revPBE+D3", "program": "dft", "in_general": "The crystal is relaxed with density functional theory in a plane-wave PAW code, using revPBE+D3, with spin. That is revPBE, a GGA functional, with the D3(BJ) correction for dispersion forces. DFT starts from a learned potential's guess (PET-MAD or PET-OMat) where that lies near the starting structure, and from the starting structure too where the guess goes far. A few collinear magnetic orders are tried wherever a moment survives, and the relaxation keeps the starting symmetry unless such an order lowers it. All this is at 0 K, for perfectly ordered crystals, without zero-point energy, spin–orbit coupling or a Hubbard U.", "caveats": ["Spin–orbit coupling, which is left out, may narrow this gap. In our tests on 186 insulators with lead, pooled over methods from PBE and r²SCAN to hybrids and G₀W₀, it took 0.3 eV off the gap in the median, and up to 1.4."]}, "structure": {"origin_choice": 2, "cell": {"a": 4.202, "c": 7.596}, "sites": [["Pb", "2c", 0.25, 0.25, 0.1966], ["Br", "2c", 0.25, 0.25, 0.6448], ["F", "2a", 0.75, 0.25, 0]], "relaxed_in": "revPBE+D3", "starting_structure": "a measured one from the Crystallography Open Database", "before_relaxation": {"space_group": "P4/nmm", "origin_choice": 2, "cell": {"a": 4.18, "c": 7.59}, "sites": [["Pb", "2c", 0.25, 0.25, 0.195], ["Br", "2c", 0.25, 0.25, 0.65], ["F", "2a", 0.75, 0.25, 0]]}}, "values": {"volume_Å3_per_atom": 22.35, "density_g_per_cm3": 7.58, "formation_energy_eV_per_atom": -1.671, "band_gap_eV": 2.78, "least_direct_gap_eV": 2.78, "magnetic_order": "none"}, "measured": ["Measured at an unlisted temperature: a = 4.180 Å and c = 7.590 Å (Bannister, Mineralogical Magazine and Journal of the Mineralogical Society, 1935; COD 9011785). Cells that old were often given in kX units, and so may be 0.2% too short. The relaxed volume is 1.1% larger. In the measured cell, the relaxed fractional coordinates put every atom within 0.04 Å of its measured place."], "notes_on_the_results": {"notes": ["Relaxed PbBrF: space group P4/nmm, 6 atoms in the primitive cell, 22.35 Å³ per atom, 7.58 g/cm³", "Neighbours: Pb has 4 F at 2.58 Å and 5 Br (4 at 3.21 and 1 at 3.40 Å). Br has 5 Pb (4 at 3.21 and 1 at 3.40 Å). F has 4 Pb at 2.58 Å.", "Formation energy: −1.671 eV per atom, from fcc Pb (space group Fm-3m), solid Br₂ (space group Cmce) and F₂ molecules.", "Magnetism: no moments survive from a start with parallel spins.", "Band gap (revPBE+D3): 2.78 eV, direct, at Z. Spin–orbit coupling, which is left out, may narrow this gap. In our tests on 186 insulators with lead, pooled over methods from PBE and r²SCAN to hybrids and G₀W₀, it took 0.3 eV off the gap in the median, and up to 1.4."]}, "run_times": {"this_calculation": ["revPBE+D3 single point (6 atoms, 64 k-points, spin-polarised): 5 s on 4 vCPUs (AMD EPYC).", "revPBE+D3 relaxation, 2 runs (6 atoms): 8 s (64 k-points, 7 steps) and 10 s (294 k-points, 5 steps) on 4 vCPUs (AMD EPYC).", "revPBE+D3 single point with band energies, 2 runs (6 atoms, 64 k-points): 3 s (bands at 22 k-points) and 6 s (bands at 65 k-points) on 4 vCPUs (AMD EPYC).", "s-dftd3, D3 dispersion energies at several volumes (6 atoms): 1 s on 4 vCPUs (Intel Xeon).", "Together these used 2.2 vCPU-minutes."]}}